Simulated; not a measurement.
{"formula": "Nb6MnRh", "space_group": "Pm-3", "property": "altermagnetism and spin splitting", "method": {"name": "r²SCAN", "program": "dft", "known_error": "Its classing of a given order agreed with a second analysis for all 137 antiferromagnets in our tests, so it is as sure as the calculated order and structure."}, "notes": ["In the calculated order, spins are opposed in all of the Mn–Mn pairs at 5.15 Å and in none at 7.29 Å. The real crystal's pattern can be another.", "The remaining notes are on the crystal's structure and ground state.", "r²SCAN can give a metal moments that are too large, or that the real one lacks, and can choose the wrong order."], "structure": {"cell": {"a": 5.153}, "sites": [["Nb", "6f", 0.2506, 0, 0.5], ["Mn", "1a", 0, 0, 0], ["Rh", "1b", 0.5, 0.5, 0.5]], "relaxed_in": "r²SCAN", "starting_structure": "a calculated one, made by putting other elements into a structure from the Materials Project or the Crystallography Open Database and relaxing it with the learned potential PET-OMat"}, "values": {"is_altermagnet": false, "largest_spin_moment_within_a_sphere_μB": 3.31}, "ground_state": {"method": "r²SCAN", "program": "dft", "energy_above_hull_meV_per_atom": 4, "magnetic_order": "antiferromagnetic"}, "notes_on_the_results": {"notes": ["It isn't an altermagnet, since a translation takes one spin's atoms to the other's, which makes the two spins' bands the same at every k-point. None of the orders that were searched is one."]}}